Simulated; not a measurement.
{"formula": "Zn2TeS", "space_group": "Cm", "property": "self-trapping of a carrier as a small polaron", "of": {"carrier": "hole"}, "method": {"name": "r²SCAN supercell at one k-point, searched from several distortions in PBEsol, with the carrier's self-interaction avoided by taking its energy from an orbital of the distorted, neutral cell and its forces from a run with a twentieth of it", "program": "VASP 6.6.1, with our DFT code for the permittivities", "known_error": "In 34 cases in oxides and halides, of which only three were free holes, it agreed with measurement on whether a carrier traps itself."}, "notes": ["Only a few of the crystal's bonds and sites were distorted, so a trap elsewhere isn't ruled out.", "The values leave out spin–orbit coupling.", "The remaining notes are on the crystal's structure and ground state.", "The gap in r²SCAN is typically 20 to 30% too narrow, by our tests."], "structure": {"cell": {"a": 13.464, "b": 4.078, "c": 7.037, "beta": 100.39}, "sites": [["Zn", "2a", 0, 0, 0], ["Zn", "2a", 0.2278, 0, 0.748], ["Zn", "2a", 0.4718, 0, 0.4433], ["Zn", "2a", 0.7437, 0, 0.2031], ["Te", "2a", 0.4256, 0, 0.7915], ["Te", "2a", 0.6692, 0, 0.5256], ["S", "2a", 0.1784, 0, 0.0482], ["S", "2a", 0.921, 0, 0.275]], "relaxed_in": "r²SCAN", "starting_structure": "a calculated one from the Alexandria database"}, "values": {"trapping_energy_eV": 0.0}, "ground_state": {"method": "r²SCAN", "program": "our DFT code", "energy_above_hull_meV_per_atom": 50, "magnetic_order": "none"}, "notes_on_the_results": {"notes": ["The supercell has 48 atoms, and its images lie 10.7 Å apart. In that cell, at one mean-value k-point, away from Γ, VASP relaxed seven starting distortions with PBEsol, in which none bound the hole, and then the likeliest of them with r²SCAN. In r²SCAN, at that k-point, the undistorted cell's highest filled orbital is 49% on Te, 28% on S and 23% on Zn, counting only what lies within spheres about the atoms.", "No self-trapped hole was found. From the likeliest starting structure it spread too far to count as localised in both functionals, even when the forces that it exerts on the atoms were artificially increased. So the trapping energy is given as 0. A large polaron, wider than the cell, isn't ruled out.", "A starting distortion around a single atom was calculated for Te, S and Zn. A lower state may have been missed, since the starting structures covered one of the two sites of S and one of the four sites of Zn. The valence-band top is mixed with Zn's 3d levels, which r²SCAN puts too high. That favours a free hole, so a hole that would trap itself may have been missed."]}, "run_times": {"this_property": ["Our DFT code, r²SCAN single point (8 atoms, 60 k-points): 5 s on 4 vCPUs (Intel Xeon 6975P-C).", "Our DFT code, r²SCAN DFPT Γ-point phonons, permittivity and Born charges with their ground state (8 atoms, 80 k-points, 640-point k-mesh for the density and further k-points of its own for the field's response): 95 s on 16 vCPUs (AMD EPYC)."]}}